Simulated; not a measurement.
{"material": "amorphous Si₁O₁.₇₁N₀.₁₉ on monolayer WS₂", "family": "amorphous insulators on monolayer channels", "design": {"channel": "WS2", "host": "Si", "guest": null, "share": 0.2, "nitrogen": 0.1}, "what": "one periodic stack of amorphous Si₁O₁.₇₁N₀.₁₉ and monolayer WS₂, with two interfaces", "formula": "W12H8N8O80S24Si44", "method": "A stack is periodic, with one perfect trigonal prismatic sheet of 12 formula units between the two faces of a film of the insulator. The film was melted and quenched alone by the learned potential PET-MAD, with every mass set to 25 u, and four hydrogens on each face, which extra anions balance (two H₂O in an oxide). Restraints kept it within 21 Å, the anions apart, and each hydrogen on an anion near its face. That potential, with D3's dispersion, laid the sheet on the film and set the stack's height. Then r²SCAN+rVV10 relaxed its atoms for up to about eight steps at Γ, and r²SCAN at one other k-point lined up the sheet and the film's middle by the potentials at their atoms. The insulator's edges are medians over 6 cells of the glass alone, which PET-MAD quenched and r²SCAN relaxed. They are from PBE0 with 1/ε∞ of exact exchange, in one snapshot of PET-MAD's zero-point and 300 K vibrations. The sheet is cut from the 2H crystal, as r²SCAN+rVV10 relaxes that. Its edges are the free sheet's in HSE06, each moved as spin–orbit coupling moves r²SCAN's. The code is our DFT code, but for the crystal, the spin–orbit shifts and the glass's ε∞, which are VASP's.", "check_against_measurements": {"summary": "This method failed its check, against 20 barriers for holes by photoemission on MoS₂ and WS₂ of one or more layers. A change of insulator was 1.31 eV off (root mean square), where 0.5 was allowed and predicting no change gives 1.28. The values were 1.0 eV off, and the worst, one each of TiO₂ and ZnO, 2.5 eV. Three changes of channel on silica were 0.95 eV off, against 0.57. Six conduction edges by internal photoemission were from 0.4 eV too low to 1.4 eV too high. These figures are from before hydrogen was tethered to the anions in the melt. The channel's gap, which the barrier for electrons subtracts, is unchecked, as are the density, the permittivity and the bonds.", "properties": {}}, "caveats": ["The barriers rest on the dipoles of the film's faces, which the potential and the assumed amount of hydrogen set, and the standard errors leave that out. The potential feels no long-range field, and nothing keeps a film unpolarised. So a stack's barriers are for the film's middle, between faces whose own can differ by 2 eV. An insulator that is grown on a sheet may meet it quite differently, and its screening of the sheet's gap isn't included.", "A stack has a gap if r²SCAN gives it over 0.3 eV at its one k-point. The others are averaged in, and the mean is unsound if they are the majority.", "By our own rule, a cell is partly crystallised if its cations' strongest Bragg peak is over half a perfect crystal's. Glassy ones have 0.15 to 0.4 of it, and some lie between.", "The hybrid's gaps of these glasses can miss those of real films by about 2 eV either way. Silica's is 9.9 eV against a measured 8.9 (Afanas'ev and Stesmans, 2000).", "The quick quench leaves defects in some films, such as molecules of water, or silicon with under four anions."], "against_photoemission": "This very pair wasn't compared. In the check's SiO₂ on monolayer WS₂, the barrier for holes is 0.97 eV above one group's measured value. In the check's SiO₂ on multilayer WS₂, the insulator's conduction edge over the channel's valence edge is 0.59 eV above one group's measured value, and the barrier for holes is 0.85 eV above one group's measured value. Nitrogen moves the valence edge, and this design may miss by another amount.", "this_stack": {"electron_barrier_ev": 3.164, "hole_barrier_ev": 3.292, "r2scan_gap_at_one_k_point_ev": 1.987}, "mean_of_all_stacks": {"electron_barrier_ev": 2.929, "hole_barrier_ev": 3.527, "percent_with_a_gap": 87.5}, "partly_crystallised": false, "strongest_bragg_peak_of_the_cations": 0.21, "closest_pair_across_without_hydrogen": {"atoms": "S–O", "angstrom": 3.06}, "hydrogens_on_no_anion": 0, "oxygens_with_two_or_more_hydrogens": 0, "silicons_with_under_four_anions": 2, "quench_ps": 13.8, "structure_from_learned_potential": {"lattice_angstrom": [[10.97, 0.0, 0.0], [-5.485, 9.5, 0.0], [0.0, 0.0, 27.911]], "sites_fractional": [["W", 0.1579, 0.6565, 0.0558], ["S", 0.8265, 0.3261, 0.9998], ["S", 0.8254, 0.3239, 0.1116], ["W", 0.326, 0.9924, 0.0547], ["S", 0.9913, 0.6581, 0.0007], ["S", 0.9929, 0.6583, 0.1122], ["W", 0.1584, 0.1567, 0.055], ["S", 0.8265, 0.8245, 0.9998], ["S", 0.8253, 0.8252, 0.1116], ["W", 0.3255, 0.492, 0.0554], ["S", 0.9928, 0.1582, 0.9993], ["S", 0.9935, 0.1582, 0.1114], ["W", 0.4943, 0.8249, 0.0551], ["S", 0.1588, 0.4916, 0.9995], ["S", 0.1591, 0.4911, 0.1117], ["W", 0.4933, 0.3243, 0.0549], ["S", 0.1578, 0.9897, 0.9993], ["S", 0.1607, 0.9922, 0.1113], ["W", 0.659, 0.6579, 0.0554], ["S", 0.3261, 0.3257, 0.9999], ["S", 0.3258, 0.323, 0.1101], ["W", 0.8259, 0.9917, 0.0554], ["S", 0.493, 0.6576, 0.9993], ["S", 0.4925, 0.658, 0.1114], ["W", 0.6595, 0.1578, 0.0552], ["S", 0.325, 0.8234, 0.9995], ["S", 0.327, 0.8256, 0.11], ["W", 0.8261, 0.4915, 0.0562], ["S", 0.4932, 0.1582, 0.9988], ["S", 0.4925, 0.1579, 0.1105], ["W", 0.9926, 0.8246, 0.0562], ["S", 0.6605, 0.4917, 0.9997], ["S", 0.6579, 0.4909, 0.1115], ["W", 0.9931, 0.3247, 0.0556], ["S", 0.6601, 0.9919, 0.9991], ["S", 0.6594, 0.992, 0.1112], ["N", 0.0457, 0.2784, 0.5106], ["O", 0.4242, 0.4991, 0.7475], ["Si", 0.2123, 0.9281, 0.7938], ["O", 0.8064, 0.6805, 0.4013], ["Si", 0.8689, 0.0637, 0.6913], ["N", 0.9171, 0.4959, 0.4539], ["O", 0.8544, 0.3963, 0.6549], ["O", 0.6378, 0.4962, 0.7984], ["N", 0.1527, 0.4031, 0.775], ["O", 0.3101, 0.9147, 0.3839], ["O", 0.8097, 0.0742, 0.5561], ["O", 0.8427, 0.7163, 0.2391], ["O", 0.4615, 0.3772, 0.6717], ["O", 0.5214, 0.264, 0.5171], ["Si", 0.6788, 0.6609, 0.4351], ["Si", 0.1601, 0.1058, 0.7208], ["O", 0.7457, 0.7409, 0.4845], ["O", 0.2899, 0.1673, 0.9037], ["O", 0.4993, 0.8714, 0.685], ["O", 0.2678, 0.2376, 0.7493], ["N", 0.3048, 0.6455, 0.2234], ["O", 0.8395, 0.9867, 0.6408], ["O", 0.1856, 0.8156, 0.567], ["O", 0.9509, 0.5107, 0.8172], ["O", 0.5722, 0.6338, 0.2261], ["O", 0.5449, 0.3183, 0.8645], ["O", 0.488, 0.8351, 0.3455], ["O", 0.414, 0.5548, 0.2974], ["Si", 0.7674, 0.9351, 0.589], ["N", 0.3224, 0.3944, 0.2173], ["Si", 0.2466, 0.74, 0.2494], ["Si", 0.4203, 0.8207, 0.7376], ["O", 0.2615, 0.0564, 0.529], ["Si", 0.4952, 0.479, 0.3206], ["Si", 0.5007, 0.5273, 0.6965], ["N", 0.3223, 0.9012, 0.7518], ["O", 0.8027, 0.1667, 0.6953], ["Si", 0.342, 0.2723, 0.2492], ["O", 0.7802, 0.3637, 0.7444], ["Si", 0.836, 0.0052, 0.2939], ["O", 0.7753, 0.9972, 0.8287], ["O", 0.7122, 0.8484, 0.2798], ["Si", 0.3722, 0.2261, 0.8532], ["O", 0.5883, 0.125, 0.2155], ["O", 0.844, 0.3428, 0.5401], ["O", 0.0647, 0.5775, 0.6098], ["O", 0.5841, 0.2176, 0.6784], ["Si", 0.8112, 0.3858, 0.4121], ["Si", 0.5538, 0.8361, 0.3973], ["Si", 0.5105, 0.2091, 0.4617], ["O", 0.3098, 0.3089, 0.5405], ["O", 0.0912, 0.9244, 0.2619], ["Si", 0.4814, 0.7667, 0.6399], ["Si", 0.707, 0.8941, 0.7831], ["O", 0.0619, 0.6349, 0.9011], ["Si", 0.9935, 0.7546, 0.2653], ["O", 0.4373, 0.8129, 0.4379], ["O", 0.6541, 0.3036, 0.4353], ["O", 0.1911, 0.8225, 0.6602], ["O", 0.3675, 0.1629, 0.2172], ["O", 0.4201, 0.0487, 0.2934], ["Si", 0.9098, 0.5161, 0.7619], ["O", 0.7763, 0.1007, 0.314], ["Si", 0.2333, 0.923, 0.7056], ["Si", 0.2042, 0.3217, 0.503], ["O", 0.7226, 0.7579, 0.7939], ["O", 0.3288, 0.9021, 0.2148], ["O", 0.9516, 0.7051, 0.3203], ["Si", 0.1615, 0.5094, 0.732], ["Si", 0.415, 0.3866, 0.4271], ["O", 0.2959, 0.0949, 0.6827], ["Si", 0.7173, 0.1109, 0.368], ["Si", 0.8641, 0.4748, 0.5084], ["N", 0.6717, 0.5973, 0.3162], ["O", 0.4664, 0.0479, 0.4631], ["O", 0.4754, 0.3553, 0.2841], ["Si", 0.4113, 0.935, 0.3367], ["O", 0.8197, 0.5931, 0.8693], ["O", 0.05, 0.5685, 0.7316], ["Si", 0.3793, 0.2079, 0.5483], ["O", 0.3874, 0.2298, 0.4367], ["O", 0.5748, 0.5595, 0.8885], ["Si", 0.1715, 0.889, 0.5193], ["Si", 0.3546, 0.9011, 0.4378], ["O", 0.209, 0.1881, 0.2848], ["O", 0.8352, 0.59, 0.5358], ["Si", 0.2871, 0.3775, 0.778], ["Si", 0.8506, 0.7484, 0.5262], ["O", 0.4216, 0.4165, 0.3709], ["Si", 0.7244, 0.632, 0.7644], ["O", 0.2812, 0.7989, 0.3024], ["O", 0.4772, 0.6236, 0.6579], ["Si", 0.9826, 0.6398, 0.8528], ["O", 0.3111, 0.0747, 0.823], ["O", 0.0115, 0.851, 0.5112], ["Si", 0.8097, 0.6102, 0.3509], ["O", 0.4224, 0.2023, 0.603], ["O", 0.6663, 0.6136, 0.7102], ["O", 0.5996, 0.8478, 0.5993], ["Si", 0.7512, 0.2823, 0.6933], ["O", 0.5861, 0.7102, 0.4052], ["O", 0.9883, 0.3008, 0.6039], ["Si", 0.4323, 0.068, 0.2375], ["Si", 0.0623, 0.0466, 0.2806], ["O", 0.7057, 0.982, 0.4012], ["O", 0.9568, 0.997, 0.3275], ["O", 0.125, 0.4417, 0.677], ["Si", 0.3781, 0.5582, 0.2411], ["O", 0.0393, 0.1251, 0.6967], ["O", 0.3346, 0.3387, 0.8293], ["O", 0.0993, 0.7962, 0.8275], ["O", 0.7973, 0.4615, 0.363], ["O", 0.947, 0.0682, 0.2481], ["O", 0.815, 0.8239, 0.5699], ["O", 0.5616, 0.085, 0.3613], ["O", 0.8334, 0.2594, 0.391], ["O", 0.5436, 0.855, 0.7763], ["O", 0.5652, 0.4996, 0.45], ["O", 0.2849, 0.3918, 0.4538], ["O", 0.3111, 0.6582, 0.7295], ["O", 0.8764, 0.6447, 0.7579], ["O", 0.2202, 0.8358, 0.4734], ["Si", 0.1951, 0.735, 0.6129], ["O", 0.3357, 0.7258, 0.6135], ["N", 0.1221, 0.9475, 0.7438], ["Si", 0.6482, 0.4901, 0.8562], ["O", 0.0784, 0.6881, 0.2394], ["Si", 0.011, 0.4294, 0.6378], ["O", 0.7965, 0.9557, 0.7346], ["Si", 0.7068, 0.7026, 0.2672], ["Si", 0.922, 0.2455, 0.5506], ["Si", 0.4511, 0.2304, 0.6591], ["H", 0.2436, 0.3618, 0.1932], ["H", 0.3403, 0.883, 0.1809], ["H", 0.6575, 0.1351, 0.2389], ["H", 0.594, 0.6227, 0.1932], ["H", 0.787, 0.09, 0.8273], ["H", 0.6325, 0.6591, 0.8937], ["H", 0.1625, 0.6938, 0.9015], ["H", 0.3047, 0.2394, 0.9265]]}, "structure_after_r2scan": {"lattice_angstrom": [[10.97, 0.0, 0.0], [-5.485, 9.5, 0.0], [0.0, 0.0, 27.911]], "sites_fractional": [["W", 0.0936, 0.6031, 0.0573], ["S", 0.7619, 0.2713, 0.0011], ["S", 0.7618, 0.27, 0.1135], ["W", 0.2612, 0.9376, 0.0566], ["S", 0.9265, 0.6027, 0.0014], ["S", 0.928, 0.6039, 0.114], ["W", 0.0932, 0.1022, 0.057], ["S", 0.7614, 0.7702, 0.001], ["S", 0.7616, 0.7707, 0.1134], ["W", 0.2611, 0.4381, 0.0576], ["S", 0.9275, 0.1036, 0.0008], ["S", 0.9278, 0.1035, 0.1135], ["W", 0.4289, 0.7707, 0.057], ["S", 0.0947, 0.4375, 0.001], ["S", 0.0941, 0.4371, 0.1139], ["W", 0.4285, 0.2705, 0.0574], ["S", 0.0939, 0.9363, 0.0005], ["S", 0.0951, 0.9369, 0.1135], ["W", 0.5945, 0.6034, 0.0572], ["S", 0.261, 0.2716, 0.002], ["S", 0.2597, 0.2685, 0.1129], ["W", 0.7612, 0.9373, 0.0572], ["S", 0.428, 0.6035, 0.0009], ["S", 0.4286, 0.6047, 0.1134], ["W", 0.5952, 0.1038, 0.0571], ["S", 0.2613, 0.77, 0.001], ["S", 0.2615, 0.7709, 0.1127], ["W", 0.7612, 0.4372, 0.0578], ["S", 0.429, 0.1046, 0.0008], ["S", 0.4284, 0.1032, 0.1129], ["W", 0.9283, 0.7701, 0.0573], ["S", 0.5949, 0.4368, 0.0012], ["S", 0.5942, 0.4372, 0.1141], ["W", 0.9284, 0.2706, 0.0572], ["S", 0.595, 0.9373, 0.0008], ["S", 0.5947, 0.9372, 0.1136], ["N", 0.0685, 0.2976, 0.5097], ["O", 0.4455, 0.5135, 0.7471], ["Si", 0.2319, 0.9403, 0.7948], ["O", 0.8291, 0.7063, 0.3978], ["Si", 0.8843, 0.0727, 0.6895], ["N", 0.9348, 0.5157, 0.4506], ["O", 0.8704, 0.4056, 0.6559], ["O", 0.6547, 0.5069, 0.7983], ["N", 0.1754, 0.418, 0.775], ["O", 0.3227, 0.9276, 0.3845], ["O", 0.8265, 0.0915, 0.5528], ["O", 0.8553, 0.7288, 0.2368], ["O", 0.477, 0.3898, 0.6706], ["O", 0.5383, 0.2798, 0.5169], ["Si", 0.7026, 0.6826, 0.4328], ["Si", 0.1775, 0.1179, 0.7225], ["O", 0.7693, 0.7624, 0.4821], ["O", 0.3059, 0.1792, 0.903], ["O", 0.5146, 0.8869, 0.6852], ["O", 0.2895, 0.252, 0.7488], ["N", 0.3222, 0.6646, 0.2219], ["O", 0.8748, 0.019, 0.6359], ["O", 0.2038, 0.828, 0.5679], ["O", 0.9749, 0.5254, 0.819], ["O", 0.5824, 0.6411, 0.2236], ["O", 0.5639, 0.33, 0.8646], ["O", 0.5016, 0.8512, 0.3452], ["O", 0.4256, 0.5721, 0.2969], ["Si", 0.7883, 0.9555, 0.5869], ["N", 0.3307, 0.4075, 0.2177], ["Si", 0.2606, 0.7549, 0.2489], ["Si", 0.4368, 0.8309, 0.7377], ["O", 0.2818, 0.0696, 0.5298], ["Si", 0.5077, 0.4975, 0.3202], ["Si", 0.5218, 0.5409, 0.6961], ["N", 0.3409, 0.912, 0.7527], ["O", 0.819, 0.176, 0.6976], ["Si", 0.3487, 0.2857, 0.2504], ["O", 0.8017, 0.3747, 0.7464], ["Si", 0.8423, 0.0151, 0.2906], ["O", 0.8099, 0.0216, 0.8179], ["O", 0.719, 0.86, 0.2743], ["Si", 0.3917, 0.2389, 0.8532], ["O", 0.5993, 0.1464, 0.2181], ["O", 0.8653, 0.362, 0.5373], ["O", 0.0827, 0.5916, 0.6116], ["O", 0.602, 0.2316, 0.6808], ["Si", 0.8263, 0.4012, 0.4102], ["Si", 0.57, 0.8532, 0.3966], ["Si", 0.5284, 0.2231, 0.4618], ["O", 0.3264, 0.3199, 0.543], ["O", 0.1022, 0.9376, 0.2607], ["Si", 0.5018, 0.7835, 0.6405], ["Si", 0.7251, 0.9027, 0.7778], ["O", 0.0744, 0.6532, 0.9043], ["Si", 0.0061, 0.7673, 0.263], ["O", 0.4544, 0.8286, 0.4378], ["O", 0.6768, 0.3104, 0.4379], ["O", 0.2119, 0.8364, 0.661], ["O", 0.3738, 0.1762, 0.2185], ["O", 0.4237, 0.062, 0.2946], ["Si", 0.9314, 0.5278, 0.7637], ["O", 0.7832, 0.1109, 0.3109], ["Si", 0.2534, 0.9363, 0.7065], ["Si", 0.2277, 0.3403, 0.5044], ["O", 0.7443, 0.7709, 0.7923], ["O", 0.3465, 0.9195, 0.2148], ["O", 0.9641, 0.7124, 0.3174], ["Si", 0.18, 0.5201, 0.7314], ["Si", 0.4402, 0.4077, 0.427], ["O", 0.314, 0.1073, 0.6831], ["Si", 0.7304, 0.1275, 0.3654], ["Si", 0.8831, 0.4926, 0.5052], ["N", 0.6845, 0.6142, 0.3142], ["O", 0.4781, 0.0605, 0.4637], ["O", 0.4832, 0.3697, 0.2848], ["Si", 0.4222, 0.949, 0.3367], ["O", 0.8365, 0.6051, 0.8687], ["O", 0.069, 0.5795, 0.7321], ["Si", 0.3986, 0.2209, 0.5494], ["O", 0.4122, 0.25, 0.4348], ["O", 0.592, 0.5717, 0.8881], ["Si", 0.19, 0.9024, 0.5203], ["Si", 0.3684, 0.9135, 0.4382], ["O", 0.2152, 0.2001, 0.2858], ["O", 0.8527, 0.6063, 0.5334], ["Si", 0.309, 0.3918, 0.7779], ["Si", 0.8689, 0.7654, 0.5249], ["O", 0.4372, 0.4386, 0.3712], ["Si", 0.7442, 0.6418, 0.7643], ["O", 0.2932, 0.8119, 0.3021], ["O", 0.5025, 0.6424, 0.6584], ["Si", 0.001, 0.6541, 0.8541], ["O", 0.3319, 0.0878, 0.8232], ["O", 0.0314, 0.8686, 0.5125], ["Si", 0.8222, 0.6253, 0.3487], ["O", 0.4445, 0.2134, 0.6036], ["O", 0.6873, 0.6198, 0.7098], ["O", 0.623, 0.8705, 0.6014], ["Si", 0.7695, 0.2935, 0.6951], ["O", 0.605, 0.7291, 0.4046], ["O", 0.004, 0.3161, 0.6021], ["Si", 0.4418, 0.085, 0.239], ["Si", 0.07, 0.0576, 0.2796], ["O", 0.7206, 0.0011, 0.3996], ["O", 0.9591, 0.0021, 0.325], ["O", 0.1391, 0.4486, 0.677], ["Si", 0.3902, 0.573, 0.2405], ["O", 0.0521, 0.1338, 0.701], ["O", 0.3555, 0.3521, 0.8291], ["O", 0.119, 0.8095, 0.8286], ["O", 0.7967, 0.4728, 0.3629], ["O", 0.9578, 0.0814, 0.2461], ["O", 0.8287, 0.8385, 0.5682], ["O", 0.574, 0.1011, 0.3602], ["O", 0.8495, 0.2785, 0.3859], ["O", 0.5601, 0.8613, 0.776], ["O", 0.595, 0.519, 0.4472], ["O", 0.3164, 0.4154, 0.457], ["O", 0.3291, 0.6691, 0.7274], ["O", 0.8969, 0.6553, 0.7594], ["O", 0.2355, 0.8462, 0.4744], ["Si", 0.2145, 0.7481, 0.6138], ["O", 0.3555, 0.7386, 0.6134], ["N", 0.1429, 0.9607, 0.7449], ["Si", 0.6653, 0.5018, 0.8562], ["O", 0.0938, 0.7042, 0.2371], ["Si", 0.0269, 0.4409, 0.6378], ["O", 0.7934, 0.9431, 0.7248], ["Si", 0.7183, 0.7151, 0.2642], ["Si", 0.9411, 0.2629, 0.5485], ["Si", 0.4696, 0.2432, 0.66], ["H", 0.2481, 0.3736, 0.195], ["H", 0.3748, 0.9019, 0.1837], ["H", 0.6717, 0.1642, 0.2412], ["H", 0.5936, 0.5936, 0.1959], ["H", 0.8207, 0.1138, 0.816], ["H", 0.6519, 0.67, 0.8951], ["H", 0.1752, 0.7084, 0.9059], ["H", 0.3057, 0.2482, 0.9243]]}, "definitions": "The barrier for holes is the channel's valence edge less the insulator's, and that for electrons is the insulator's conduction edge less the channel's. By our own rule, the glass's valence edge passes over one filled level for every 20 anions, which in oxides usually puts it 0.2 to 0.7 eV under the highest, and with nitrogen can put it further. Its conduction edge passes over up to as many empty levels that are spread over fewer than ten atoms.", "run_times": ["r²SCAN and HSE06 on the channel in our DFT code, 2 runs (3 to 12 atoms): 22 to 28 s each on 16 vCPUs (AMD EPYC, Intel Xeon).", "melt, quench and vibrations of the glass with PET-MAD, 6 runs (119 atoms): 1,652 to 2,579 s each on 4 vCPUs (AMD EPYC).", "r²SCAN relaxation of the glass in our DFT code, 6 runs (119 atoms): 101 to 241 s each on 16 vCPUs (AMD EPYC, Intel Xeon).", "levels of the glass in our DFT code, once with HSE06 and twice with dielectric-dependent PBE0, 6 runs (119 atoms): 208 to 285 s each on 16 vCPUs (AMD EPYC).", "melt and quench of the film with PET-MAD, 16 runs (140 atoms): 854 to 2,602 s each on 4 vCPUs (AMD EPYC, Intel Xeon).", "relaxation of the sheet on the film with PET-MAD and D3, 16 runs (176 atoms): 297 to 1,273 s each on 4 vCPUs (AMD EPYC, Intel Xeon).", "r²SCAN+rVV10 relaxation of the stack in our DFT code, 16 runs (176 atoms): 55 to 198 s each on 16 vCPUs (AMD EPYC)."]}